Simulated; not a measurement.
{"formula": "Ag4HfTe4", "space_group": "I-42m", "property": "Pockels effect", "method": {"name": "r²SCAN perturbation theory for χ⁽²⁾, the Raman tensors and the Born charges, and r²SCAN+rVV10 finite displacements for the vibrations at Γ, in a clamped cell at 0 K and at low optical frequency", "program": "The DFT code, with our own scripts for combining those by Veithen, Gonze and Ghosez's formula", "known_error": "In our tests on ten bulk crystals with gaps over 1.5 eV in r²SCAN, a main entry was typically 16% from the measured one and 0.6 to 1.3 times it, but three or four times off against films of AlN and GaN, and other entries were rougher."}, "notes": ["r is in Voigt's notation, with x, y and z along a, b and c. Symmetry gives the entries that aren't listed, and all change sign in the inverted crystal.", "Each largest value is over all polarisations of the light and directions of the field. The field's sense, which isn't given, is the one that makes r positive, and its parts' signs follow that.", "A field E changes the refractive index n by −n³rE/2.", "The values leave out spin–orbit coupling.", "The remaining notes are on the crystal's structure and ground state.", "r²SCAN+rVV10 puts Cu's and Ag's filled d levels too high, so such a compound's gap is typically 0.6 to 1.1 eV too narrow, and can close.", "With spin–orbit coupling a gap in r²SCAN+rVV10 is usually too narrow, so it needn't be nearer the real one than the gap without."], "values": {"largest_r_pm_per_V": 0.4, "largest_n3r_pm_per_V": 8.85, "largest_n3r_over_the_permittivity_along_the_field_pm_per_V": 0.99, "of_the_largest_r": {"light_polarised": "at θ = 45° from z and φ = 45° from x", "field": "at θ = 86° from z and φ = −135° from x", "electrons_part_pm_per_V": -1.18, "ions_part_pm_per_V": 1.58, "clamped_permittivity_along_the_field": 8.97, "vibrations_that_give_most": [{"frequency_cm-1": 87, "part_pm_per_V": 0.97, "kinetic_energy": "54% on Ag, 24% on Te and 22% on Hf"}, {"frequency_cm-1": 189, "part_pm_per_V": 0.36, "kinetic_energy": "56% on Te and 36% on Hf"}, {"frequency_cm-1": 53, "part_pm_per_V": 0.21, "kinetic_energy": "78% on Ag and 21% on Te"}]}, "r_pm_per_V": {"r41": 0.4, "r63": -0.06}, "electrons_parts_pm_per_V": {"r41": -1.22, "r63": -1.22}, "ions_parts_pm_per_V": {"r41": 1.62, "r63": 1.17}, "refractive_indices_for_light_polarised": {"across c": 2.801, "along c": 2.802}}, "structure": {"cell": {"a": 6.438, "c": 12.875}, "sites": [["Ag", "4c", 0, 0.5, 0], ["Ag", "4e", 0, 0, 0.2443], ["Hf", "2a", 0, 0, 0], ["Te", "8i", 0.2494, 0.2494, 0.1236]], "relaxed_in": "r²SCAN+rVV10", "starting_structure": "a calculated one from the Alexandria database"}, "ground_state": {"method": "r²SCAN+rVV10", "program": "dft", "energy_above_hull_meV_per_atom": 60, "magnetic_order": "none"}, "notes_on_the_results": {"notes": ["The electrons' response keeps r²SCAN's own gap, which is about 1.9 eV on its k-mesh, though a mesh can miss the band edges. The cell is clamped, as above its acoustic resonances, so the part that a piezoelectric strain adds is left out.", "The product n³r is largest for about the same light and field as r.", "The ratio of n³r to the clamped permittivity along the field is largest for about the same light and field as r."]}, "run_times": {"this_property": ["r²SCAN DFPT Raman tensors and χ⁽²⁾ with their ground state (9 atoms, 4×4×4 k-mesh, 6×6×6 k-mesh for the density and further k-points of its own for the field's response): 3.2 min on 16 vCPUs (Intel Xeon).", "r²SCAN+rVV10 finite-difference Γ-point phonons with their ground state (9 atoms, 75 k-points): 43 s on 16 vCPUs (AMD EPYC).", "r²SCAN DFPT permittivity and Born charges with their ground state (9 atoms, 75 k-points, further k-points of its own for the field's response): 28 s on 16 vCPUs (AMD EPYC).", "Together these used 70 vCPU-minutes."]}}